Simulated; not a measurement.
{"formula": "K2HoYTe4", "space_group": "P2/m", "property": "effective masses", "method": {"name": "r²SCAN+rVV10 without spin–orbit coupling or phonons, as the bare bands' conductivity masses, averaged over each edge's carriers at 300 K", "program": "Our DFT code and BoltzTraP2 26.3.1", "known_error": "We have no test with 4f electrons in the core, and in our tests against HSE06 with spin–orbit coupling, r²SCAN's mean masses were 8% off for the electrons of 12 semiconductors and 13% off for the holes of nine, which were mostly too light."}, "notes": ["A carrier's mass is the harmonic mean over directions.", "The distance to the next band is the least at one k-point, among the states within 0.1 eV of the edge.", "Spin–orbit coupling on its heavy atoms can change the masses markedly.", "Real 4f levels, which are left out, can lie within the gap, and then take the place of a band edge.", "Coordinates of k are in the reciprocal axes of the conventional cell.", "The remaining notes are on the crystal's structure and ground state.", "Ho is calculated as trivalent, with its 4f electrons held in the core, so their moment and levels are left out. Its PAW file is pslibrary's, regenerated with an added f projector that was set by agreement with VASP.", "The gap in r²SCAN+rVV10 is typically 20 to 30% too narrow, by our tests.", "With spin–orbit coupling a gap in r²SCAN+rVV10 is usually too narrow, so it needn't be nearer the real one than the gap without.", "The ground state's values with spin–orbit coupling are our DFT code's without it, plus the changes that VASP finds in r²SCAN, since our DFT code can't add it with our PAW files that hold 4f electrons in the core."], "caution": "The crystal's structure or ground state is in some doubt; see the notes after the results.", "values": {"electron_mass_mₑ": 0.51, "electron_masses_by_direction_mₑ": {"at 3° from the normal to the ab plane": 0.76, "across that direction": 0.44}, "electron_density_of_states_mass_mₑ": 1.2, "effective_density_of_conduction_states_at_300_K_per_cm3": 3.2e+19, "conduction_bottom_at": "zone-boundary point k = (0.5, 0.5, −0.5)", "distance_to_the_next_conduction_band_eV": 0.01, "hole_mass_mₑ": 0.52, "hole_masses_by_direction_mₑ": {"along a": 0.37, "along b": 0.37, "normal to the ab plane": 2.3}, "hole_density_of_states_mass_mₑ": 1.0, "effective_density_of_valence_states_at_300_K_per_cm3": 2.5e+19, "valence_top_at": "Γ", "distance_to_the_next_valence_band_eV": 0.0}, "structure": {"cell": {"a": 7.709, "b": 4.45, "c": 8.496, "beta": 107.62}, "sites": [["K", "1a", 0, 0, 0], ["K", "1e", 0.5, 0.5, 0], ["Ho", "1f", 0, 0.5, 0.5], ["Y", "1g", 0.5, 0, 0.5], ["Te", "2m", 0.2355, 0, 0.7107], ["Te", "2n", 0.2612, 0.5, 0.2884]], "relaxed_in": "r²SCAN+rVV10", "starting_structure": "a calculated one from the Alexandria database"}, "ground_state": {"method": "r²SCAN+rVV10", "program": "our DFT code", "energy_above_hull_meV_per_atom": 0, "magnetic_order_without_4f_moments": "none"}, "notes_on_the_results": {"notes": ["The conduction band comes within 0.02 eV of its bottom at Γ too.", "Two bands meet at the valence top, to within 5 meV.", "The remaining notes are on the crystal's structure and ground state.", "The ground state's band edges weren't searched for again with spin–orbit coupling, so its gap with that may be too wide."]}, "run_times": {"this_property": ["Our DFT code, r²SCAN+rVV10 single point with band energies, 6 runs (8 atoms, 32 k-points): from 7 s (bands at 63 k-points) to 16 s (bands at 320 k-points) on 16 vCPUs, summing to 68 s.", "BoltzTraP2, band interpolation and Boltzmann transport (8 atoms, 5 bands, 646 irreducible k-points): 25 s on 4 vCPUs (AMD EPYC).", "Together these used 20 vCPU-minutes."]}}